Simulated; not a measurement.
{"formula": "BaSr2O3", "space_group": "Immm", "property": "lattice thermal conductivity", "of": {"temperature_K": 300}, "method": {"name": "the phonons' Boltzmann equation with three-phonon, four-phonon and isotope scattering, and wave-like tunnelling between branches, on forces from r²SCAN", "program": "The DFT code, phono3py 4.13 and FourPhonon 1.3, with our own scripts for the force constants", "known_error": "In our test of r²SCAN near 300 K on 7 crystals with such strongly damped phonons, it was typically a factor of 1.4 from the measured value, and mostly too low."}, "notes": ["Ba and Sr are ordered here on sites with like surroundings, over which a real sample may mix them at random. The conductivity is the ordered model's. Scattering by disorder is left out, so the disordered alloy's may be several times lower, above all where it mixes unlike masses.", "The conductivity is a mean over directions, for the perfect lattice as it is at 0 K, whether or not that survives to this temperature.", "The force constants were fitted to the forces in 156 randomly displaced supercells, with Born charges found by perturbation theory with r²SCAN.", "The strongest bonds set the cubic forces' share, which says little of a loosely held atom.", "The carriers' medians are weighted by the heat that each mode carries, and that of the free path needn't be the product of the other two. These medians follow whichever modes still carry the heat, so more scattering can raise them.", "Branches are counted from the lowest at each wavevector.", "The phonons' mesh has 2,210 wavevectors, and a listed mode's share of the heat is that of all its equivalent wavevectors together. The modes nearest Γ also stand for the longer waves that the mesh misses, so their shares, and those of the lowest frequencies, depend on the mesh.", "Tunnelling between branches is in the conductivity, and is left out of the shares of the heat and of the medians.", "The grains' walls are taken to scatter every phonon. The values by axis within one grain have the bulk crystal's tunnelling.", "An element's sites are numbered in the order in which the structure lists them.", "Wavevectors q are in the reciprocal axes of the conventional cell.", "The remaining notes are on the crystal's structure and ground state.", "The gap in r²SCAN is typically 20 to 30% too narrow, by our tests."], "caution": "Some of these results are doubtful; see the notes after them.", "values": {"conductivity_W_per_m_K": 3.7, "conductivity_by_axis_W_per_m_K": {"a": 4.1, "b": 3.6, "c": 3.3}, "isotopically_pure_conductivity_W_per_m_K": 3.7, "conductivity_in_100_nm_grains_W_per_m_K": 2.4, "conductivity_by_axis_within_one_100_nm_grain_W_per_m_K": {"a": 3.0, "b": 2.2, "c": 2.0}, "frequency_below_which_heat_is_carried_in_100_nm_grains_cm-1": {"50%": 80, "90%": 255}, "percent_of_heat_by_the_lowest_three_branches_in_100_nm_grains": 56, "lattice_thermal_diffusivity_mm2_per_s": 1.8, "isochoric_heat_capacity_MJ_per_m3_K": 2.04, "heat_carriers": {"median_free_path_nm": 26, "median_speed_km_per_s": 2.8, "median_lifetime_ps": 8.5, "percent_of_heat_capacity_that_carries_half_the_heat": 0.55}, "frequency_below_which_heat_is_carried_cm-1": {"50%": 48, "90%": 184}, "percent_of_heat_by_frequency_cm-1": {"0 to 50": 50, "50 to 100": 23, "100 to 150": 12, "150 to 200": 5, "200 to 250": 2, "250 to 300": 2, "over 300": 5}, "percent_of_heat_by_branch": {"1": 31, "2": 21, "3": 19, "4": 3, "5": 3, "6": 4, "7 to 18": 18}, "modes_that_carry_the_most_heat": [{"branch": 1, "at": "q = (0, 1/13, 0)", "equivalent_wavevectors": 2, "frequency_cm-1": 14, "speed_km_per_s": 2.8, "lifetime_ps": 390, "percent_of_heat": 5.0}, {"branch": 1, "at": "q = (0, 0, 1/5)", "equivalent_wavevectors": 2, "frequency_cm-1": 17, "speed_km_per_s": 2.9, "lifetime_ps": 230, "percent_of_heat": 3.9}, {"branch": 2, "at": "q = (0, 1/13, 0)", "equivalent_wavevectors": 2, "frequency_cm-1": 14, "speed_km_per_s": 2.9, "lifetime_ps": 300, "percent_of_heat": 3.9}, {"branch": 1, "at": "q = (1/17, 0, 0)", "equivalent_wavevectors": 2, "frequency_cm-1": 15, "speed_km_per_s": 2.9, "lifetime_ps": 250, "percent_of_heat": 3.8}, {"branch": 1, "at": "q = (1/17, 1/13, 1/5)", "equivalent_wavevectors": 8, "frequency_cm-1": 27, "speed_km_per_s": 2.8, "lifetime_ps": 73, "percent_of_heat": 3.2}, {"branch": 1, "at": "q = (1/17, 0, 1/5)", "equivalent_wavevectors": 4, "frequency_cm-1": 23, "speed_km_per_s": 2.8, "lifetime_ps": 120, "percent_of_heat": 3.0}, {"branch": 3, "at": "q = (0, 1/13, 1/5)", "equivalent_wavevectors": 4, "frequency_cm-1": 40, "speed_km_per_s": 5.1, "lifetime_ps": 30, "percent_of_heat": 2.6}, {"branch": 2, "at": "q = (1/17, 0, 1/5)", "equivalent_wavevectors": 4, "frequency_cm-1": 23, "speed_km_per_s": 2.8, "lifetime_ps": 95, "percent_of_heat": 2.4}], "heat_capacity_weighted_anharmonic_linewidth_percent_of_frequency": 4.9, "cubic_forces_at_classical_thermal_displacements_percent_of_harmonic": 17, "four_phonon_percent_of_heat_carrying_phonons_scattering": 12, "tunnelling_percent_of_conductivity": 7}, "structure": {"cell": {"a": 3.726, "b": 5.301, "c": 11.267}, "sites": [["Ba", "2a", 0, 0, 0], ["Sr", "4i", 0, 0, 0.3316], ["O", "2d", 0.5, 0, 0.5], ["O", "4j", 0.5, 0, 0.1783]], "relaxed_in": "r²SCAN", "starting_structure": "a calculated one from the Alexandria database"}, "ground_state": {"method": "r²SCAN", "program": "dft", "energy_above_hull_meV_per_atom": 25, "magnetic_order": "none"}, "notes_on_the_results": {"notes": ["The conductivity would be 14% higher without four-phonon scattering, and 1% lower in the relaxation-time approximation.", "Our own correction for the longest sound waves, which phono3py's mesh samples poorly, gives 13% of the conductivity.", "Tunnelling isn't calculated again for the mean values without four-phonon scattering, with one isotope of each element and in grains, but is held at 0.27 W/(m K).", "By the fitted force constants, the lowest optical mode at Γ is 75 cm⁻¹, moving the atoms mostly along a, with 59% of its kinetic energy on Ba, 24% on Sr and 17% on O (14% on O1); and the lowest mode of the waves that double the cell, at the zone-boundary point q = (0, 0, 1), is 52 cm⁻¹, moving the atoms mostly along a, with 93% of its kinetic energy on Ba.", "At 300 K its phonons are strongly damped. Heat then also shifts their frequencies, which is left out, and can change the value by a third or more.", "A separate calculation of its harmonic spectrum, by frozen waves, found no imaginary mode at its own wavevectors."]}, "run_times": {"this_property": ["Drawing of randomly displaced supercells: 1 s on 4 vCPUs (Intel Xeon).", "r²SCAN single point, 160 runs: from 5 s (18 atoms, 2×2×2 k-mesh) to 20 s (30 atoms, 8 k-points) on 4 vCPUs (AMD EPYC), summing to 31 min.", "r²SCAN DFPT permittivity and Born charges with their ground state (6 atoms, 135 k-points, further k-points of its own for the field's response): 23 s on 4 vCPUs (AMD EPYC).", "phono3py and FourPhonon, phonon Boltzmann transport with three-phonon scattering and randomly sampled four-phonon processes, after a fit of force constants to given forces (6 atoms, 2,210 three-phonon q-points): 7.1 min on 16 vCPUs (AMD EPYC).", "Together these used 4.0 vCPU-hours."]}}